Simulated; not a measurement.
{"formula": "Tc", "space_group": "P6_3/mmc", "property": "the elastic constants, and the bulk, shear and Young's moduli, in a hybrid", "method": {"name": "small strains in a hybrid, starting from the crystal as relaxed in HSEsol", "program": "dft", "run_in": "HSEsol", "as_run": ["The DFT code strained the relaxed crystal in HSEsol. Its stresses are corrected for a coarse k-mesh by runs of r²SCAN. r²SCAN has next to no gap there, so that correction is rough."], "in_general": "The crystal is strained slightly along each independent direction, in the hybrid that relaxed it and its own magnetic order. Each cell's atoms are relaxed on a coarse k-mesh, and r²SCAN's change of stress on a fine one corrects for that, except in a magnetic or correlated insulator, or where a strain nearly closes r²SCAN's gap. The moduli are Hill's means at 0 K. The DFT code relaxes the crystal and each strained cell's atoms, and gives the stresses. Our own scripts combine them and fit the constants.", "caveats": ["Those differ slightly, which adds to the error of any difference between the runs, and can by itself fail a check."]}, "caution": "Some of these results are doubtful; see the notes after them.", "values": {"bulk_modulus_in_GPa": 361, "shear_modulus_in_GPa": 138, "Young's_modulus_in_GPa": 366}, "structure": {"cell": {"a": 2.704, "c": 4.322}, "sites": [["Tc", "2c", "1/3", "2/3", 0.25]], "relaxed_in": "HSEsol", "starting_structure": "a measured one from the Crystallography Open Database"}, "notes_on_the_results": {"notes": ["The DFT code strained the relaxed crystal in HSEsol. Its stresses are corrected for a coarse k-mesh by runs of r²SCAN. r²SCAN has next to no gap there, so that correction is rough.", "Elastic constants in GPa (atoms relaxed under strains of about 2%, x along a and y in the plane of a and b): C₁₁ = 578, C₁₂ = 287, C₁₃ = 216, C₃₃ = 652, C₄₄ = 103.", "A polycrystal, by Hill's mean: bulk modulus 361 GPa, shear modulus 138 GPa, Young's modulus 366 GPa, Poisson's ratio 0.33.", "A strain moves atoms by up to 0.07 Å, so a constant may depend on the strain's size.", "With 2,560 k-points on the coarse mesh in place of 2,025, the bulk and shear moduli are 361 and 139 GPa, and single strains' stiffnesses move by up to 2%.", "Held at the hybrid's lattice and not its own, and with its atoms relaxed, r²SCAN gives a bulk modulus of 376 GPa and a shear modulus of 153 GPa."], "on_the_method": {"caveats": ["With 2,560 k-points on the coarse mesh in place of 2,025, the bulk and shear moduli are 361 and 139 GPa, and single strains' stiffnesses move by up to 2%."]}}, "run_times": {"this_calculation": ["r²SCAN relaxation in a fixed cell for the elastic constants, 5 runs (2 atoms, 17,100 k-points): from 3 s (1 step) to 76 s (9 steps) on 16 vCPUs (AMD EPYC), summing to 2.5 min.", "HSEsol relaxation in a fixed cell for the elastic constants, 4 runs (2 atoms, 2,025 k-points): from 40 s (1 step) to 20 min (10 steps) on 16 vCPUs, summing to 33 min.", "r²SCAN single point for the elastic constants, 8 runs (2 atoms): from 4 s (2,025 k-points) to 8 s (2,560 k-points) on 4 vCPUs (AMD EPYC), summing to 45 s.", "r²SCAN single point for the elastic constants, 2 runs (2 atoms, 17,100 k-points): 7 to 8 s each on 4 vCPUs (AMD EPYC).", "r²SCAN single point for the elastic constants, 2 runs (2 atoms, 17,100 k-points): 7 to 24 s each on 16 vCPUs.", "HSEsol single point for the elastic constants, 4 runs (2 atoms, 2,560 k-points): 74 s to 4.8 min each on 16 vCPUs (AMD EPYC), summing to 9.8 min.", "Together these used 12 vCPU-hours."]}}